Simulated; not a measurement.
{"formula": "Ti9C4O2", "space_group": "P-3c1", "property": "Bader charges", "method": {"name": "r²SCAN, with Bader's analysis of the density", "program": "our DFT code", "known_error": "In our tests on over 100 crystals, our DFT code's and VASP's mean charges of an element differed by 0.01 e in the median, and by about 0.3 e at most, in perchlorates, where our DFT code's match a calculation with all the electrons."}, "notes": ["Sites are numbered by element in the order of the structure's list, and are given only where an element's atoms differ by 0.05 e or more.", "A Bader charge is not an oxidation state: in a salt it's usually smaller, and in an alloy it also counts how the atoms share the space.", "Our own script averages the atoms' charges, and gives any maximum of the density on a bond between two like atoms of a non-metal or metalloid to those atoms.", "Electrons between the atoms, as in an electride, count as an atom's unless the density has a maximum there."], "caution": "The crystal's structure or ground state is in some doubt; see the notes after the results.", "values": {"mean_charges_e": {"Ti": 1.31, "C": -2.2, "O": -1.49}, "charges_of_unlike_sites_e": {"C1": -2.26, "C2": -2.14}, "mean_basin_volumes_Å3": {"Ti": 10.9, "C": 13.9, "O": 10.3}}, "structure": {"cell": {"a": 5.249, "c": 14.631}, "sites": [["Ti", "6f", 0.3246, 0, 0.25], ["Ti", "12g", 0.0118, 0.3434, 0.5821], ["C", "4d", "1/3", "2/3", 0.1746], ["C", "4d", "1/3", "2/3", 0.4928], ["O", "4c", 0, 0, 0.1623]], "relaxed_in": "r²SCAN", "starting_structure": "a calculated one from the Alexandria database"}, "ground_state": {"method": "r²SCAN", "program": "our DFT code", "energy_above_hull_meV_per_atom": 91, "magnetic_order": "ferromagnetic", "kind_of_order_is_decided_in_this_method": false}, "notes_on_the_results": {"notes": ["The remaining notes are on the crystal's structure and ground state.", "The magnetic order is undecided, since the lowest states are too close to rank with confidence. DFT often gives a metal weak moments that the real one lacks, so this one's may not be real."]}, "run_times": {"this_property": ["Our DFT code, r²SCAN single point with Bader charges (30 atoms, 400 k-points, spin-polarised): 96 s on 16 vCPUs (AMD EPYC)."]}}